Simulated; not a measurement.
{"formula": "Hf6RhBi2", "space_group": "P-62m", "property": "optical response and colour of a metal", "method": {"name": "r²SCAN", "program": "dft", "known_error": "In our tests on 21 metals, its reflectance near 633 nm missed the measured one by 4 percentage points in the median, but by 19 to 28 in copper, TiN and AuAl₂, and in an earlier test by 38 in VN."}, "notes": ["The spectrum is that of independent particles, without local fields or spin–orbit coupling. The free electrons' damping isn't calculated, but taken as 0.1 eV. The transitions between bands are smeared by 0.1 eV, and their lifetimes, which would smooth peaks and dips, are left out.", "A reflectance is a flat surface's at normal incidence, and the colour is that of its mirror reflection in daylight. They and ε are means over polarisations. The film is free-standing and has that mean ε, and the sunlight is AM1.5G. The sphere is far smaller than the wavelength, and a value for a range is a mean over photon energy.", "The lowest plasmon is taken as the first energy at which ε₁ rises through zero with an ε₂ under 2, or under 5 if that zero is sharp. The strongest peak of energy loss can lie far higher. Over 8 eV ε₁ often grazes zero, so the plasmon can be many eV wide, and another zero could have counted. Its energy hasn't been tested against measurement."], "structure": {"cell": {"a": 7.893, "c": 3.634}, "sites": [["Hf", "3f", 0.3949, 0, 0], ["Hf", "3g", 0.7558, 0, 0.5], ["Rh", "1a", 0, 0, 0], ["Bi", "2d", "1/3", "2/3", 0.5]], "relaxed_in": "r²SCAN", "starting_structure": "a calculated one from the Open Quantum Materials Database"}, "values": {"unscreened_plasma_energy_of_free_electrons_eV": 3.43, "least_unscreened_plasma_energy_over_polarisations_eV": 1.83, "polarisation_of_plasmon_and_onset": "along c", "lowest_plasmon_eV": 16.8, "interband_onset_eV": null, "reflectance_percent": {"450 nm": 49, "550 nm": 54, "633 nm": 55, "650 nm": 57}, "permittivity_at_633_nm": {"ε1": 0.26, "ε2": 23}, "interband_ε2": {"0.5 eV": 36, "0.75 eV": 34, "1 eV": 26, "1.25 eV": 28, "1.5 eV": 30, "2 eV": 21, "3 eV": 14, "5 eV": 12}, "colour_CIELAB": {"L*": 78, "a*": 0, "b*": 4, "C*": 4}, "sunlight_absorbed_by_an_opaque_piece_percent": 45, "daylight_through_a_10_nm_film_percent": 23, "width_of_hyperbolic_range_eV": 0.0, "absorption_of_a_small_sphere_in_water_um2_per_um3": {"400 to 700 nm": 14, "700 to 1350 nm": 4.2}, "mean_interband_ε2_from_800_to_2500_nm": 30}, "ground_state": {"method": "r²SCAN", "program": "dft", "energy_above_hull_meV_per_atom": 0, "magnetic_order": "none"}, "notes_on_the_results": {"notes": ["The free electrons' plasma energy is 3.43 eV (1.8 across c and 5.3 along c). The plasmon is given for light polarised along c, where the crystal conducts best. That polarisation's ε₁ first rises through zero at 1.13 eV, but with an ε₂ of 24 that is too damped to count as a plasmon. The lowest zero that is sharp, or has little loss, is the plasmon at 16.80 eV.", "For light polarised along c, the ε₂ of the transitions between bands is already over 1 at 0.3 eV, the lowest energy that is looked at, so no onset is given. A clear window, in which it stays under 1 just above the plasmon, is looked for only where the plasmon lies under 5 eV.", "At 633 nm, by axis, ε is 1.3 + 22i across c and −1.9 + 23i along c. Depending on the polarisation, it reflects 54% across c and 58% along c, a contrast of 3 points by the unrounded values.", "The absorption of a small sphere of it in water has no strong, clear peak between 0.5 and 5 eV, but rises to 42 μm² per μm³ by 5 eV. The sphere's plasmon needs ε₁ near −3.5 and a small ε₂.", "From 1.74 eV to 3.20 eV, ε₁ is negative for one polarisation and positive for another, and that is the widest of several such stretches. But to count as hyperbolic it has to be larger in size than ε₂ in both, and no such range is 0.05 eV wide. Within that stretch it comes nearest at 2.96 eV, where ε is 3.9 + 15i across c and −3.6 + 12i along c."]}, "run_times": {"this_property": ["r²SCAN single point with independent-particle optics (9 atoms, 432 k-points, 195 bands, k·p interpolation between the k-points): 2.8 min on 4 vCPUs (AMD EPYC)."]}}